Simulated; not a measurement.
{"formula": "Mg5PdAu6", "space_group": "Immm", "property": "Bader charges", "method": {"name": "r²SCAN, with Bader's analysis of the density", "program": "our DFT code", "known_error": "In our tests on over 100 crystals, our DFT code's and VASP's mean charges of an element differed by 0.01 e in the median, and by about 0.3 e at most, in perchlorates, where our DFT code's match a calculation with all the electrons."}, "notes": ["Sites are numbered by element in the order of the structure's list, and are given only where an element's atoms differ by 0.05 e or more.", "A Bader charge is not an oxidation state: in a salt it's usually smaller, and in an alloy it also counts how the atoms share the space.", "Our own script averages the atoms' charges, and gives any maximum of the density on a bond between two like atoms of a non-metal or metalloid to those atoms.", "Electrons between the atoms, as in an electride, count as an atom's unless the density has a maximum there.", "The values leave out spin–orbit coupling."], "structure": {"cell": {"a": 4.463, "b": 6.862, "c": 13.421}, "sites": [["Mg", "2a", 0, 0, 0], ["Mg", "4i", 0, 0, 0.345], ["Mg", "4j", 0.5, 0, 0.1715], ["Pd", "2d", 0.5, 0, 0.5], ["Au", "4h", 0, 0.2669, 0.5], ["Au", "8l", 0, 0.2429, 0.1686]], "relaxed_in": "r²SCAN", "starting_structure": "a calculated one from the Alexandria database"}, "values": {"mean_charges_e": {"Mg": 1.63, "Pd": -0.27, "Au": -1.31}, "charges_of_unlike_sites_e": {"Au1": -1.22, "Au2": -1.36}, "mean_basin_volumes_Å3": {"Mg": 5.6, "Pd": 18.2, "Au": 26.6}}, "ground_state": {"method": "r²SCAN", "program": "our DFT code", "energy_above_hull_meV_per_atom": 26, "magnetic_order": "none"}, "run_times": {"this_property": ["Our DFT code, r²SCAN single point with Bader charges (12 atoms, 432 k-points): 42 s on 4 vCPUs (AMD EPYC)."]}}